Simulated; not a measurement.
{"formula": "Ge5Te4Se", "space_group": "C2/m", "property": "surface energy and band edges", "of": {"face": "(1 1 -1)", "terminations": ["Ge, with Te at 0.31 Å beneath it as cut", "Te, with Ge at 0.40 Å and Se at 0.77 Å beneath it as cut"]}, "method": {"name": "r²SCAN+rVV10 on a slab", "program": "dft"}, "notes": ["The cut breaks 13.6 Ge–Te (2.94 to 2.98 Å) and 3.0 Ge–Se (2.86 Å) bonds per nm², for the two new faces together.", "The slab's two sides differ, so its energy and stress are their means, and any pair of numbers is in the order of the terminations.", "The slab is bare and stoichiometric. A learned potential (PET-OMat) chose its cut.", "The values leave out spin–orbit coupling.", "The remaining notes are on the crystal's structure and ground state.", "With spin–orbit coupling a gap in r²SCAN+rVV10 is usually too narrow, so it needn't be nearer the real one than the gap without."], "caution": "Some of these results are doubtful; see the notes after them.", "values": {"mean_surface_energy_J_per_m2": null, "ionisation_energy_eV": null, "electron_affinity_eV": null}, "structure": {"cell": {"a": 13.752, "b": 4.152, "c": 10.154, "beta": 119.47}, "sites": [["Ge", "2a", 0, 0, 0], ["Ge", "4i", 0.1961, 0, 0.7915], ["Ge", "4i", 0.4053, 0, 0.5943], ["Te", "4i", 0.1962, 0, 0.3038], ["Te", "4i", 0.3963, 0, 0.0964], ["Se", "2c", 0, 0, 0.5]], "relaxed_in": "r²SCAN+rVV10", "starting_structure": "a calculated one from the Alexandria database", "slab": {"atoms": 50, "thickness_A": 19.1, "surface_cell": {"a": 7.18, "b": 9.27, "gamma": 97.4}}}, "ground_state": {"method": "r²SCAN+rVV10", "program": "dft", "energy_above_hull_meV_per_atom": 61, "magnetic_order": "none"}, "notes_on_the_results": {"notes": ["As cut, the slab seems to have an electric field inside, from a polar cut or from charge that passes between its sides, and it wasn't relaxed. Another termination of this face needn't have one. Such a field tilts a slab's levels, and makes its energy depend on its thickness. So its figures are unreliable, and none is given as a value.", "The remaining notes are on the crystal's structure and ground state.", "In r²SCAN+rVV10, a gap as narrow as this crystal's is often half the real one, or less."], "on_the_method": {"known_error": "None applies, since it gives no value."}}, "run_times": {"this_property": ["The learned potential PET-OMat, first guess at the structure, which DFT may not use (10 atoms): 6 s on 4 vCPUs (AMD EPYC).", "The learned potential PET-OMat, screening and relaxations of candidate slabs, 3 runs (at most 128 atoms): from 48 s (1 face) to 4.2 min (18 faces) on 16 vCPUs, summing to 6.0 min.", "r²SCAN+rVV10 relaxation in a fixed cell, 8 runs (cell with vacuum): from 66 s (40 atoms, 9 k-points, 5 steps) to 6.3 min (100 atoms, 6 k-points, 6 steps) on 16 vCPUs (Intel Xeon), summing to 23 min.", "r²SCAN+rVV10 single point, 17 runs: from 13 s (10 atoms, 168 k-points) to 5.5 min (100 atoms, 8 k-points, cell with vacuum) on 16 vCPUs, summing to 23 min.", "r²SCAN+rVV10 single point (10 atoms, 144 k-points): 51 s on 4 vCPUs (Intel Xeon).", "r²SCAN+rVV10 single point with band energies, 4 runs (cell with vacuum): from 2.1 min (60 atoms, 14 k-points, bands at 15 k-points) to 8.9 min (100 atoms, 8 k-points, bands at 14 k-points) on 16 vCPUs (Intel Xeon), summing to 21 min.", "r²SCAN+rVV10 single point with band energies, 2 runs (10 atoms, bands at 1 k-point): 23 s (81 k-points) and 27 s (108 k-points) on 4 vCPUs (Intel Xeon).", "HSE06 single point with band energies (10 atoms, 81 k-points, bands at 6 k-points): 62 s on 16 vCPUs (Intel Xeon).", "HSE06 single point with band energies (10 atoms, 81 k-points, bands at 5 k-points): 47 s on 16 vCPUs (AMD EPYC).", "HSE06 single point, 4 runs (4 k-points, cell with vacuum): from 2.3 min (40 atoms) to 10 min (60 atoms) on 16 vCPUs (Intel Xeon), summing to 27 min.", "Together these used 27 vCPU-hours.", "These runs were for 5 cuts of its faces together."]}}